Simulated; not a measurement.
{"formula": "SrLa4N5", "space_group": "Immm", "property": "Bader charges", "method": {"name": "r²SCAN, with Bader's analysis of the density", "program": "our DFT code", "known_error": "In our tests on over 100 crystals, our DFT code's and VASP's mean charges of an element differed by 0.01 e in the median, and by about 0.3 e at most, in perchlorates, where our DFT code's match a calculation with all the electrons."}, "notes": ["Sites are numbered by element in the order of the structure's list, and are given only where an element's atoms differ by 0.05 e or more.", "A Bader charge is not an oxidation state: in a salt it's usually smaller, and in an alloy it also counts how the atoms share the space.", "Our own script averages the atoms' charges, and gives any maximum of the density on a bond between two like atoms of a non-metal or metalloid to those atoms.", "Electrons between the atoms, as in an electride, count as an atom's unless the density has a maximum there."], "caution": "The crystal's structure or ground state is in some doubt; see the notes after the results.", "values": {"mean_charges_e": {"Sr": 1.44, "La": 1.8, "N": -1.73}, "charges_of_unlike_sites_e": {"N1": -1.71, "N2": -1.77, "N3": -1.71}, "mean_basin_volumes_Å3": {"Sr": 17.7, "La": 20.0, "N": 17.6}}, "structure": {"cell": {"a": 3.728, "b": 5.343, "c": 18.648}, "sites": [["Sr", "2a", 0, 0, 0], ["La", "4i", 0, 0, 0.1979], ["La", "4i", 0, 0, 0.4007], ["N", "2d", 0.5, 0, 0.5], ["N", "4j", 0.5, 0, 0.1115], ["N", "4j", 0.5, 0, 0.3068]], "relaxed_in": "r²SCAN", "starting_structure": "a calculated one from the Alexandria database"}, "ground_state": {"method": "r²SCAN", "program": "our DFT code", "energy_above_hull_meV_per_atom": 61, "magnetic_order": "ferromagnetic", "kind_of_order_is_decided_in_this_method": false}, "notes_on_the_results": {"notes": ["The remaining notes are on the crystal's structure and ground state.", "The magnetic order is undecided, since the lowest states are too close to rank with confidence. DFT often gives a metal weak moments that the real one lacks, so this one's may not be real."]}, "run_times": {"this_property": ["Our DFT code, r²SCAN single point with Bader charges (10 atoms, 480 k-points, spin-polarised): 32 s on 16 vCPUs (AMD EPYC)."]}}